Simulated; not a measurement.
{"formula": "Al2Si2O5(OH)4", "space_group": "Cc", "property": "refractive index and optical absorption", "method": {"name": "r²SCAN+rVV10 by independent particles, moved to HSE06's gap, without excitons, local fields, phonons or spin–orbit coupling", "program": "dft", "known_error": "In our tests on 54 crystals with direct gaps over 1.2 eV, it missed the refractive index measured below the gap by 3% on average, while Abbe numbers were about a quarter too high, and absorption near the edge was often only half the measured."}, "notes": ["Local fields would lower the index and the absorption most for light polarised perpendicular to its layers. In our tests on four layered semiconductors, that index less the one within the layers was 0.2 to 0.6 too high, so a large birefringence may be half the real one, and a small one many times too small or of the wrong sign.", "The onsets share the error of HSE06's gap. In our tests on 19 crystals other than halides to which it gave over 6 eV, HSE06 missed the measured gap, mostly an edge of absorption, by 0.65 eV on average, and was usually too narrow.", "The remaining notes are on the crystal's structure and ground state.", "The gap in r²SCAN+rVV10 is typically 20 to 30% too narrow, by our tests."], "values": {"refractive_index_at_long_wavelengths": 1.55, "electronic_permittivity": 2.41, "refractive_index_at_589_nm": 1.56, "refractive_index_at_589_nm_by_polarisation": {"along b": 1.55, "at 22° from a": 1.56, "at 31° from c": 1.57}, "birefringence_at_long_wavelengths": 0.021, "birefringence_at_589_nm": 0.022, "abbe_number": 90, "onset_of_direct_absorption_at_1_per_μm_eV": 7.32, "onset_above_band_gap_eV": 0.19, "onset_of_direct_absorption_at_10_per_μm_eV": 9.17, "direct_absorption_at_589_nm_per_μm": 0, "efficiency_of_an_ideal_solar_cell_0.5_μm_thick_by_direct_absorption_percent": 0.0}, "measured": ["Measured: refractive index 1.56 (dickite, at 589 nm, single listed value).", "Measured: refractive index 1.56 (dickite, at 589 nm, anisotropic crystal).", "Measured: refractive index 1.56 (nacrite, at 589 nm, single value).", "Measured: refractive index 1.563 (dickite, at 589 nm).", "Measured: size of the birefringence 0.006 (nacrite)."], "structure": {"cell": {"a": 8.837, "b": 5.125, "c": 14.429, "beta": 98.96}, "sites": [["Al", "4a", 0, 0.0771, 0], ["Al", "4a", 0.1638, 0.4172, 0.5001], ["H", "4a", 0.0525, 0.4032, 0.1331], ["H", "4a", 0.2616, 0.0188, 0.5859], ["H", "4a", 0.3701, 0.4247, 0.1318], ["H", "4a", 0.4054, 0.1765, 0.9193], ["Si", "4a", 0.1009, 0.2414, 0.8079], ["Si", "4a", 0.2717, 0.2716, 0.3091], ["O", "4a", 0.0014, 0.2311, 0.4253], ["O", "4a", 0.0345, 0.3928, 0.0655], ["O", "4a", 0.1171, 0.2704, 0.9202], ["O", "4a", 0.1484, 0.5135, 0.7617], ["O", "4a", 0.1648, 0.1049, 0.5673], ["O", "4a", 0.21, -0.0153, 0.278], ["O", "4a", 0.3097, 0.3055, 0.4211], ["O", "4a", 0.3483, 0.4545, 0.0651], ["O", "4a", 0.4247, 0.3168, 0.261]], "relaxed_in": "r²SCAN+rVV10", "starting_structure": "a measured one from the Crystallography Open Database"}, "ground_state": {"method": "r²SCAN+rVV10", "program": "dft", "energy_above_hull_meV_per_atom": 9, "magnetic_order": "none"}, "notes_on_the_results": {"notes": ["Every transition is moved up by 1.29 eV, which makes the least direct gap 7.23 eV, as in HSE06. The band gap in HSE06 is 7.14 eV, and without phonons nothing is absorbed between the two.", "The transition across r²SCAN+rVV10's least direct gap, at Γ, is allowed: its Kane energy 2|p|²/m is 1.22 eV, as a mean over polarisations. That is summed over the 2 transitions within about 0.03 eV of the lowest. Another strong transition lies only 0.10 eV higher, and isn't counted.", "Some polarisation reaches 1 per μm at 7.26 eV, and at 7.54 eV all of them do, a spread of 0.28 eV. The first polarisation lies along b and the last at 22° from a, 90° apart.", "Up to 14 eV, the mean ε₂, smoothed by 0.1 eV, has a peak of 2.7 at 13.0 eV."]}, "run_times": {"this_property": ["HSE06 single point with band energies (34 atoms, 15 k-points, bands at 6 k-points): 21 s on 16 vCPUs (AMD EPYC).", "r²SCAN+rVV10 single point with independent-particle optics (34 atoms, 60 k-points, 157 bands, k·p interpolation between the k-points): 21 s on 16 vCPUs (AMD EPYC).", "r²SCAN+rVV10 single point with independent-particle optics (34 atoms, 60 k-points, 1 k-point for the optics, 59 empty bands): 26 s on 16 vCPUs (AMD EPYC).", "Together these used 18 vCPU-minutes."]}}